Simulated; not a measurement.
{"formula": "Ba2UTiTe7", "space_group": "Pnma", "property": "orbital make-up of the electronic states", "method": {"name": "r²SCAN+rVV10, with Löwdin's projections of the states", "program": "our DFT code", "known_error": "In our tests on 61 crystals, our DFT code and VASP agreed within 0.05 eV on a centre and 1 point on a share nine times in ten, but another choice of orbitals often changes a share by 10 to 60% of itself, and typically moves a centre by 0.1 eV, or by 0.3 for an early metal's d and 0.7 for a metal's p."}, "notes": ["Our DFT code projects the states on free atoms' orbitals, made orthogonal by Löwdin's method, and our own script averages over energy, so counts and shares are approximate.", "A shell's centre is the mean energy of the middle 80% of its filled states, over all its element's atoms, and its marks are the means around their 10% and 90% points. Its count includes its share of the bonds, so a formally empty shell has one too.", "Energies are from the Fermi level, and states are counted down to −12 eV, or −17 for Ba 5p, U 6d, Ti 3d, Te 5s and Te 5p. A shell may have gaps between its marks, so its centre is a mean and needn't be a level. Weight in a distant band can pull a mark far out, and the centre too.", "In reality the 5f states of U are much changed by spin–orbit coupling and by correlation, which are left out, so their figures are only a rough guide.", "Densities of states are of both spins, and are converged to about 5%, except beside narrow peaks and in dips. Those at the Fermi level are averaged over about 0.1 eV, so beside a steep edge they take in its tail.", "The rest of the states lies in shells that aren't named, such as most elements' outer s, or in no orbital, as between the atoms. Most metals' empty p shells aren't projected on, so their neighbours' counts and shares take in part of that weight.", "The empty d shell of Ba is projected on for the shares, and not for the counts.", "The d shells of Ba and U are wide enough to take in part of the neighbours' states, so their weight in the filled states and at the Fermi level can be too high.", "These states are calculated without spin–orbit coupling, which would split Ba 5p and Te 5p.", "The remaining notes are on the crystal's structure and ground state.", "A partly filled 5f shell has several states in r²SCAN, and a calculation can end in one that is up to 0.1 eV per atom above the lowest, with another gap and another ranking of the magnetic orders. In our tests, r²SCAN's volumes for metals with moments on uranium ran from 4% too small to 7% too large.", "DFT can miss strong correlation in the 5f bands of uranium, so the real states at the Fermi level may be quite different.", "r²SCAN+rVV10 can give a metal moments that are too large, or that the real one lacks, and can choose the wrong order."], "caution": "The crystal's structure or ground state is in some doubt; see the notes after the results.", "structure": {"cell": {"a": 12.619, "b": 6.185, "c": 18.762}, "sites": [["Ba", "4c", 0.0554, 0.25, 0.2254], ["Ba", "4c", 0.174, 0.25, 0.5591], ["U", "4c", 0.2076, 0.25, 0.8758], ["Ti", "4a", 0, 0, 0], ["Te", "4c", 0.178, 0.25, 0.0413], ["Te", "4c", 0.3624, 0.25, 0.4169], ["Te", "4c", 0.4591, 0.25, 0.6233], ["Te", "8d", 0.0794, 0.5004, 0.3991], ["Te", "8d", 0.1914, 0.0007, 0.7313]], "relaxed_in": "r²SCAN+rVV10", "starting_structure": "a calculated one from the Materials Project"}, "values": {"filled_shells": {"Ba 5p": {"electrons_per_atom": 6.0, "centre_eV": -13.6, "lower_mark_eV": -13.7, "upper_mark_eV": -13.0}, "U 6d": {"electrons_per_atom": 2.5, "centre_eV": null, "lower_mark_eV": null, "upper_mark_eV": -1.4}, "U 5f": {"electrons_per_atom": 3.0, "centre_eV": -0.68, "lower_mark_eV": -2.1, "upper_mark_eV": -0.2}, "Ti 3d": {"electrons_per_atom": 2.9, "centre_eV": -2.32, "lower_mark_eV": -5.4, "upper_mark_eV": -0.4}, "Te 5s": {"electrons_per_atom": 1.8, "centre_eV": -10.99, "lower_mark_eV": -12.0, "upper_mark_eV": -8.3}, "Te 5p": {"electrons_per_atom": 4.6, "centre_eV": -2.58, "lower_mark_eV": -4.5, "upper_mark_eV": -0.9}}, "states_at_the_fermi_level_per_eV_per_atom": 0.3, "mean_states_per_eV_per_atom_in_ranges_from_the_fermi_level": {"−1.5 to 0 eV": 0.69, "−0.3 to 0 eV": 0.39, "0 to 0.3 eV": 0.26, "0 to 1.5 eV": 0.62}, "shares_at_the_fermi_level_percent": {"Te 5p": 37, "U 5f": 28, "Ti 3d": 25, "Ba 5d": 4, "U 6d": 3, "Te 5s": 2, "the rest": 2}, "states_at_the_fermi_level_per_eV_per_atom_of_its_element": {"Ba 5d": 0.059, "U 6d": 0.088, "U 5f": 0.9, "Ti 3d": 0.83, "Te 5s": 0.008, "Te 5p": 0.17}}, "ground_state": {"method": "r²SCAN+rVV10", "program": "our DFT code", "energy_above_hull_meV_per_atom": 0, "magnetic_order": "ferromagnetic", "kind_of_order_is_decided_in_this_method": false}, "notes_on_the_results": {"notes": ["Part of U 6d lies far down, among the s bands, which pull its lower mark down to −11.0 eV, and can pull its centre too, which comes out at −3.90 eV, so neither is given as a value.", "Within 1.5 eV of the Fermi level the density of states, per eV and atom and averaged over about 0.1 eV, is highest (1.07) at +0.95 eV. It stays above half of that from +0.48 to +1.23 eV. Within 1.5 eV of the Fermi level it is lowest (0.19) at +0.30 eV.", "The remaining notes are on the crystal's structure and ground state.", "The ground state's moments on uranium are the spins alone, without the orbital moments that spin–orbit coupling brings. The real moments on uranium, and their order, may be quite different, and in many such metals they vanish.", "The magnetic order is undecided, since the lowest states are too close to rank with confidence."]}, "run_times": {"this_property": ["Our DFT code, r²SCAN+rVV10 single point with density of states, 4 runs (44 atoms, 264-point k-mesh for the density of states, spin-polarised): from 34 min (54 k-points) to 82 min (135 k-points) on 16 vCPUs (Intel Xeon), summing to 4.0 h.", "Of these, the runs added for the analysis of the shells (methods run: r²SCAN+rVV10) used 31 vCPU-hours.", "Of these, the runs added for the analysis of the Fermi level (methods run: r²SCAN+rVV10) used 33 vCPU-hours.", "A calculation may also rest on runs that weren't added for it."]}}